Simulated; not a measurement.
{"formula": "Sn2P2O7", "space_group": "P2_1/c", "property": "dielectric response", "method": {"name": "r²SCAN perturbation theory, at 0 K", "program": "dft", "known_error": "In our tests against measurements, in r²SCAN, electronic permittivities of main-group and closed-shell compounds were typically 4% too high (65 crystals)."}, "notes": ["The indices and the reflectance, at normal incidence, hold well below the gap and above the vibrations, and the polarisability is by Clausius and Mossotti's relation. A single permittivity is a mean over directions, and the single index and the reflectance follow from the mean electronic permittivity. The principal indices are listed lowest first, and the birefringence is their spread.", "Tensors have x along a and y in the plane of a and b, and a Born tensor is that of the atom at its site's listed position, with a row for each direction of the field. An element's sites are numbered in the structure's order.", "The listed frequencies are harmonic, at Γ and transverse, with each degenerate set given once, and a negative one is imaginary. Stability away from Γ wasn't calculated.", "The values leave out spin–orbit coupling.", "The remaining notes are on the crystal's structure and ground state.", "The gap in r²SCAN is typically 20 to 30% too narrow, by our tests."], "caution": "The crystal's structure or ground state is in some doubt; see the notes after the results.", "structure": {"cell": {"a": 5.227, "b": 9.661, "c": 7.443, "beta": 115.21}, "sites": [["Sn", "4e", 0.3535, 0.1178, 0.6408], ["P", "4e", 0.116, 0.6079, 0.3917], ["O", "2a", 0, 0, 0], ["O", "4e", 0.0846, 0.2302, 0.171], ["O", "4e", 0.1033, 0.5367, 0.2047], ["O", "4e", 0.4147, 0.6454, 0.5359]], "relaxed_in": "r²SCAN", "starting_structure": "a calculated one from the Materials Project"}, "values": {"static_permittivity": null, "electronic_permittivity": 3.37, "ionic_permittivity": null, "refractive_index": 1.84, "principal_refractive_indices": [1.816, 1.836, 1.857], "birefringence": 0.04, "reflectance_below_the_gap": 0.087, "electronic_polarisability_Å3_per_formula_unit": 17.9, "static_permittivity_tensor": null, "electronic_permittivity_tensor": [[3.31, 0, 0.03], [0, 3.37, 0], [0.03, 0, 3.44]], "born_charges_e": [{"site": "Sn", "mean": 3.04, "tensor": [[2.96, 0.2, 0.02], [-0.03, 2.82, 0.09], [-0.09, -0.1, 3.34]]}, {"site": "P", "mean": 4.19, "tensor": [[4.03, -0.02, 0.07], [0.01, 4.25, -0.03], [0.45, 0.2, 4.28]]}, {"site": "O1", "mean": -2.09, "tensor": [[-2.19, 1.27, 0.75], [1.32, -2.37, -0.83], [0.77, -0.87, -1.69]]}, {"site": "O2", "mean": -2.09, "tensor": [[-2.24, -1.38, -0.1], [-1.62, -2.77, -0.1], [-0.26, -0.16, -1.25]]}, {"site": "O3", "mean": -2.12, "tensor": [[-1.99, 1.0, 0.47], [1.04, -1.87, -0.67], [0.26, -0.7, -2.5]]}, {"site": "O4", "mean": -1.98, "tensor": [[-1.68, -0.26, -0.83], [-0.27, -1.23, 0.23], [-0.74, -0.02, -3.02]]}], "infrared_active_frequencies_cm-1": [-88, -70, -10, 24, 50, 97, 121, 125, 128, 139, 145, 178, 182, 250, 286, 354, 371, 412, 424, 506, 507, 517, 518, 554, 562, 948, 954, 1045, 1086, 1094, 1099, 1112, 1119], "permittivity_that_each_adds": null, "other_optical_frequencies_cm-1": [67, 77, 87, 93, 112, 113, 154, 159, 182, 186, 259, 277, 299, 314, 315, 322, 355, 376, 502, 506, 551, 555, 694, 697, 1040, 1051, 1066, 1079, 1102, 1163], "highest_polar_longitudinal_frequency_cm-1": 1206}, "ground_state": {"method": "r²SCAN", "program": "dft", "energy_above_hull_meV_per_atom": 16, "magnetic_order": "none"}, "notes_on_the_results": {"notes": ["The static permittivity is too unsure to count as a result. A vibration at Γ is imaginary, at 88i cm⁻¹, so in r²SCAN the crystal would distort, unless zero-point motion or heat holds it. The ions' response holds only at a minimum. Moving the atoms along the vibration at 88i cm⁻¹ would lower the space group to Pc. From the electrons and the real vibrations alone, the static permittivity would be 8.72 along b, and from 7.33 to 25.3 in the plane of a and c, with a mean of 13.8.", "The lowest optical vibration's kinetic energy is 98% O, and the highest one's 62% O and 38% P.", "By site, the lowest vibration's kinetic energy is 42% O1, 33% O2 and 17% O3.", "The structure's symmetry forbids piezoelectricity.", "The remaining notes are on the crystal's structure and ground state.", "The crystal lies 16 meV per atom above another structure of this formula, a measured one (COD 4000542) in space group P-1."]}, "run_times": {"this_property": ["r²SCAN DFPT Γ-point phonons, permittivity and Born charges with their ground state (22 atoms, 36 k-points, further k-points of its own for the field's response): 56 s on 16 vCPUs (AMD EPYC)."]}}